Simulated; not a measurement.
{"formula": "Ba3RuN3", "space_group": "P6_3/m", "property": "Mössbauer parameters", "of": {"nucleus": "99Ru"}, "method": {"name": "r²SCAN", "program": "dft", "known_error": "In our tests its isomer shifts missed 11 measured ones by 0.06 mm/s on average, of a range of 1.9."}, "notes": ["The parameters are for atoms at rest. Velocities are for the γ ray of 89.4 keV. The coupling is eQVzz, for the excited level's tabulated quadrupole moment Q of +231 mb (Stone, IAEA, INDC(NDS)-0833, 2021).", "The hyperfine field rests on the calculated magnetic order, leaves out its orbital and dipolar parts, which can be as large, and isn't given as a value. In our tests on two oxides, with parallel spins, it was 0.9 and 2.9 times the measured one.", "The isomer shift is against Ru metal, from the density at the nucleus by a straight line that is fitted to the measured shifts of 11 sites. Four of those are complex ions, which we calculated in salts of our own choice. We haven't compared this nucleus's calculated couplings with measured ones.", "The gradients are those of the magnetic state, whose order, uneven filling of the orbitals or slight distortion can give a site a gradient or an asymmetry that the structure's symmetry forbids.", "The gradient at Ru depends on how its open d shell is filled, which spin–orbit coupling, left out here, can change. In our tests on four salts of Fe with nearly degenerate d orbitals, the splittings were mostly 1.6 to 3 times too large.", "The remaining notes are on the crystal's structure and ground state.", "r²SCAN can give a metal moments that are too large, or that the real one lacks, and can choose the wrong order."], "caution": "The crystal's structure or ground state is in some doubt; see the notes after the results.", "values": {"sites": {"Ru": {"isomer_shift_mm_per_s": 0.42, "quadrupole_coupling_mm_per_s": 0.22, "Vzz_1e21_V_per_m2": 2.78, "asymmetry": 0, "Vzz_axis": "along c", "contact_hyperfine_field_T": null}}}, "structure": {"cell": {"a": 8.23, "c": 5.554}, "sites": [["Ba", "6h", 0.362, 0.0935, 0.25], ["Ru", "2c", "1/3", "2/3", 0.25], ["N", "6h", 0.1201, 0.6859, 0.25]], "relaxed_in": "r²SCAN", "starting_structure": "a calculated one from the Materials Project"}, "ground_state": {"method": "r²SCAN", "program": "dft", "energy_above_hull_meV_per_atom": 0, "magnetic_order": "antiferromagnetic"}, "notes_on_the_results": {"notes": ["At Ru the calculation gives a contact hyperfine field of size 18.6 T.", "By Löwdin's projections, Ru's d orbitals hold 6.69 electrons, and dxy + dx²−y² − (dxz + dyz)/2 − dz² is −0.81, with z along the axis of Vzz. These counts move charge from anions to cations, so they compare only between sites with like neighbours, and to about 0.03 electron. A positive imbalance makes Vzz more positive, but uneven p orbitals, which aren't counted, often outweigh it.", "The remaining notes are on the crystal's structure and ground state.", "The ground state's bands, in r²SCAN, touch or overlap only slightly, and that functional can close a real gap.", "The ground state leaves out spin–orbit coupling, which is strong on Ru, and can change or remove the moments, and with them the order and any gap."]}, "run_times": {"this_property": ["r²SCAN single point with electric field gradients, 2 runs (28 atoms, spin-polarised): 43 s (81 k-points) and 83 s (192 k-points) on 16 vCPUs (AMD EPYC).", "r²SCAN single point (28 atoms, 144 k-points, spin-polarised): 1.8 min on 16 vCPUs (AMD EPYC).", "Together these used 62 vCPU-minutes."]}}